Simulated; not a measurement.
{"formula": "(NH4)2Mn3(P2O7)2·2H2O", "space_group": "P2_1/c", "property": "Bader charges", "method": {"name": "r²SCAN+U+rVV10 (U = 1.7 eV on Mn), with Bader's analysis of the density", "program": "our DFT code", "known_error": "In our tests on over 100 crystals, our DFT code's and VASP's mean charges of an element differed by 0.01 e in the median, and by about 0.3 e at most, in perchlorates, where our DFT code's match a calculation with all the electrons."}, "notes": ["Sites are numbered by element in the order of the structure's list, and are given only where an element's atoms differ by 0.05 e or more.", "A Bader charge is not an oxidation state: in a salt it's usually smaller, and in an alloy it also counts how the atoms share the space.", "Our own script averages the atoms' charges, and gives any maximum of the density on a bond between two like atoms of a non-metal or metalloid to those atoms.", "The remaining notes are on the crystal's structure and ground state.", "In our tests on oxides of divalent Mn or Ni, the gap in r²SCAN with a U was mostly too narrow, by up to 1.8 eV.", "r²SCAN+U+rVV10 can choose the wrong magnetic order, or give one to a crystal that really has none."], "caution": "The crystal's structure or ground state is in some doubt; see the notes after the results.", "structure": {"cell": {"a": 9.343, "b": 8.236, "c": 9.431, "beta": 99.05}, "sites": [["N", "4e", 0.4306, 0.2369, 0.0225], ["H", "4e", 0.2231, 0.033, 0.7436], ["H", "4e", 0.352, 0.1917, 0.5547], ["H", "4e", 0.3805, -0.0079, 0.714], ["H", "4e", 0.4334, 0.1253, 0.0745], ["H", "4e", 0.4111, 0.2192, 0.9144], ["H", "4e", 0.4678, 0.7094, 0.9473], ["Mn", "2a", 0, 0, 0], ["Mn", "4e", 0.1379, 0.6394, 0.0023], ["P", "4e", 0.0993, 0.2001, 0.2887], ["P", "4e", 0.3016, 0.5568, 0.7331], ["O", "4e", 0.0054, 0.2048, 0.1413], ["O", "4e", 0.0432, 0.0787, 0.3886], ["O", "4e", 0.133, 0.1356, 0.8576], ["O", "4e", 0.186, 0.6243, 0.615], ["O", "4e", 0.255, 0.1311, 0.2584], ["O", "4e", 0.2785, 0.5034, 0.1679], ["O", "4e", 0.3041, 0.642, 0.8764], ["O", "4e", 0.4498, 0.5419, 0.6898]], "relaxed_in": "r²SCAN+U+rVV10 (U = 1.7 eV on Mn)", "starting_structure": "a measured one from the Crystallography Open Database"}, "values": {"mean_charges_e": {"N": -1.19, "H": 0.55, "Mn": 1.62, "P": 3.86, "O": -1.53}, "charges_of_unlike_sites_e": {"H1": 0.64, "H2": 0.48, "H3": 0.64, "H4": 0.52, "H5": 0.48, "H6": 0.53, "O1": -1.56, "O2": -1.57, "O3": -1.55, "O4": -1.57, "O5": -1.61, "O6": -1.3, "O7": -1.55, "O8": -1.55}, "mean_basin_volumes_Å3": {"N": 15.6, "H": 2.3, "Mn": 10.0, "P": 2.9, "O": 16.0}}, "ground_state": {"method": "r²SCAN+U+rVV10", "program": "our DFT code", "energy_above_hull_meV_per_atom": 0, "magnetic_order": "ferrimagnetic", "kind_of_order_is_decided_in_this_method": false}, "notes_on_the_results": {"notes": ["The remaining notes are on the crystal's structure and ground state.", "The magnetic order is undecided, since the lowest states are too close to rank with confidence."]}, "run_times": {"this_property": ["Our DFT code, r²SCAN+U+rVV10 single point with Bader charges (74 atoms, 60 k-points, spin-polarised): 2.4 min on 16 vCPUs (AMD EPYC)."]}}